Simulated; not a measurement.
{"formula": "V6O7F5", "space_group": "P1", "property": "magnetic ground state among collinear orders", "method": {"name": "r²SCAN+U (U = 1 eV on V)", "program": "dft", "known_error": "On oxides and halides with a U in our tests, it told rightly whether a magnet has a net moment or is an antiferromagnet in 158 of 184, missed measured ordered moments by 0.3 μB on average, and gave an order to 10 of 11 that really have none. Its competing phases and elements may have used any of our builds. Put on one zero, their energies agreed within 0.13 meV per atom in nine of ten, but about one magnetic run in fifty ended in another state."}, "notes": ["The moments are spins alone, and a site's is that within a sphere whose radius is about 0.4 of its atom's shortest bond.", "A label such as V1 counts that element's sites, in the structure's order.", "In our tests on oxides, the gap in r²SCAN with a U missed measured ones by 0.5 eV on average, and was about as often too wide as too narrow."], "caution": "Some of these results are doubtful; see the notes after them.", "structure": {"cell": {"a": 4.606, "b": 5.555, "c": 7.618, "alpha": 86, "beta": 89.38, "gamma": 89.14}, "sites": [["V", "1a", 0, 0, 0], ["V", "1a", 0.0125, 0.6447, 0.3278], ["V", "1a", 0.0542, 0.3204, 0.6691], ["V", "1a", 0.4595, 0.816, 0.6606], ["V", "1a", 0.5258, 0.1555, 0.3341], ["V", "1a", 0.5489, 0.4748, 0.9943], ["O", "1a", 0.2111, 0.3509, 0.4362], ["O", "1a", 0.2342, 0.0099, 0.7741], ["O", "1a", 0.3263, 0.848, 0.4384], ["O", "1a", 0.3289, 0.5261, 0.7664], ["O", "1a", 0.7134, 0.4455, 0.2274], ["O", "1a", 0.8268, 0.944, 0.2258], ["O", "1a", 0.8316, 0.2798, 0.8933], ["F", "1a", 0.2258, 0.6882, 0.0878], ["F", "1a", 0.321, 0.1884, 0.0985], ["F", "1a", 0.7271, 0.7806, 0.8865], ["F", "1a", 0.7241, 0.1099, 0.5721], ["F", "1a", 0.8141, 0.6227, 0.5717]], "relaxed_in": "r²SCAN+U (U = 1 eV on V)", "starting_structure": "a calculated one from the Materials Project"}, "values": {"magnetic_order": "ferromagnetic", "kind_of_order_is_decided_in_this_method": true, "net_moment_μB_per_formula_unit": 11.0, "magnetisation_T": 0.66, "site_moments_μB": {"V1": 1.45, "V2": 1.59, "V3": 1.49, "V4": 0.95, "V5": 1.58, "V6": 1.53, "O1": -0.07, "O2": -0.09, "O3": -0.06, "O4": -0.05, "O5": -0.06, "O6": -0.07, "O7": -0.05, "F2": 0.04, "F3": 0.03}, "list_of_orders": [{"order": "parallel spins", "energy_meV_per_magnetic_atom": 0}, {"order": "spins opposed in none of the V1–V3 pairs at 2.99 Å, none of the V4–V5 pairs at 3.03 Å, none of the V5–V6 pairs at 3.04 Å, none of the V1–V2 pairs at 3.07 Å, 1/4 of the V3–V4 pairs at 3.35 Å, none of the V1–V4 pairs at 3.52 Å, none of the V3–V6 pairs at 3.52 Å and half of the V1–V6 pairs at 3.68 Å", "energy_meV_per_magnetic_atom": 10.1}, {"order": "spins opposed in none of the V1–V3 pairs at 2.99 Å, all of the V4–V5 pairs at 3.03 Å, none of the V5–V6 pairs at 3.04 Å, none of the V1–V2 pairs at 3.07 Å, none of the V3–V4 pairs at 3.35 Å, none of the V1–V4 pairs at 3.52 Å, none of the V3–V6 pairs at 3.52 Å and none of the V1–V6 pairs at 3.68 Å", "energy_meV_per_magnetic_atom": 13.0}, {"order": "spins opposed in all of the V1–V3 pairs at 2.99 Å, none of the V4–V5 pairs at 3.03 Å, none of the V5–V6 pairs at 3.04 Å, none of the V1–V2 pairs at 3.07 Å, none of the V3–V4 pairs at 3.35 Å, all of the V1–V4 pairs at 3.52 Å, all of the V3–V6 pairs at 3.52 Å and none of the V1–V6 pairs at 3.68 Å", "energy_meV_per_magnetic_atom": 19.9}]}, "ground_state": {"method": "r²SCAN+U", "program": "dft", "energy_above_hull_meV_per_atom": 34}, "notes_on_the_results": {"notes": ["By their coarse meshes of k-points, the list's energies can be several meV off.", "Another structure of this formula, one from the Materials Project in space group Pm, lies 8 meV per atom below the crystal.", "This is the lowest state found from 49 collinear starts. The list's distances and energies, per V, are from rougher runs with fewer k-points, on the structure relaxed from parallel spins. With the two compared states relaxed and with the full k-points, the best other state of short period (spins opposed in none of the V1–V3 pairs at 2.99 Å, none of V4–V5 at 3.03 Å, all of V5–V6 at 3.04 Å, none of V1–V2 at 3.07 Å, none of V3–V4 at 3.35 Å, none of V1–V4 at 3.52 Å, all of V3–V6 at 3.52 Å and all of V1–V6 at 3.68 Å) lies 15.0 meV per V higher. An order that turns over less often, as with two layers up and two down, or unevenly, as with one spin in four, lies closer to parallel spins, at +9.9 meV per V with the full k-points, but isn't counted as the best other state. At least one more order whose period is longer than the shortest in its direction lies closer too, and isn't counted either. The list leaves out further states, from +13.1 up.", "The electrons with a U may settle in several states, and this is the lowest that a search found in this cell."]}}